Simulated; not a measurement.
{"series": "Wet etching by H₃PO₄, with 3 further water molecules: Si–NH₂, with NH₂ or NHSiH₃ on the centre", "what_changes": "the number of NHSiH₃ groups on the centre", "about": "These values are gathered from the members' own records, and the series may have further members that aren't given here. A pair of members is compared in the methods that have both. The methods disagree on it if two put it in opposite orders, each by more than any stated margin, and it's otherwise too close to tell if one is within that margin. Signs are counted likewise. A percentage is null where the mean size is within the margin. Agreement between methods doesn't show that they're right.", "quantities": [{"quantity": "the free-energy barrier at 25 °C, in kJ/mol, as the largest rise from the separate reactants, their complex or an intermediate", "methods_and_checks": ["Each cluster is a free molecule, whose name gives the bond that breaks after a dash, or as atoms 1 and 2 of its SMILES, and one step's rate isn't a film's etch rate. The functionals' values are def2-TZVPD single points by PySCF 2.15.1, in SMD water unless another continuum is named, on B3LYP-D4's structures, which a learned potential proposed, and with B3LYP-D4's vibrations. Any CCSD(T) is Psi4 1.11's DLPNO, with MP2's correction to the basis limit and ωB97M-V's solvation. The separate reactants are the cluster alone, and the etchant with its waters, each at 1 mol/L but for water, which is pure. Every method's barrier is along the path whose top is the lowest found by ωB97M-V, though it may start from a minimum beside that path, and every method's highest free energy is on that same path, which needn't be the lowest by the other methods. These calculations missed their check against measurements. ωB97M-V's barriers are 13 kJ/mol (17%) off on average for molecules in water, and order 49 of 53 clearly different pairs rightly, but its differences are about as far off as the measured ones are large. Against films' etch rates it's 27 kJ/mol (30%) off for Si, Ge and their compounds, and 44 (54%) too low for metals' oxides. It orders only 24 of 35 clear pairs of films rightly, and wrongly makes nitride faster than silica in dilute HF, and Ge slower than Si in H₂O₂."], "members": [{"member": "Si(NH₂)₃–NH₂", "note": "Associative.", "ωB97M-V": 41.2, "PBE0-D3(BJ)": 43.9, "r²SCAN-D4": 42.2, "LC-ωPBE-D3(BJ)": 40.1, "CCSD(T)": 45.8}, {"member": "Si(NHSiH₃)(NH₂)₂–NH₂", "note": "Associative.", "ωB97M-V": 37.9, "PBE0-D3(BJ)": 41.0, "r²SCAN-D4": 38.3, "LC-ωPBE-D3(BJ)": 42.8, "ωB97M-V in C-PCM": 46.5}]}, {"quantity": "the path's highest free energy above the separate reactants at 25 °C, in kJ/mol", "methods_and_checks": ["Each cluster is a free molecule, whose name gives the bond that breaks after a dash, or as atoms 1 and 2 of its SMILES, and one step's rate isn't a film's etch rate. The functionals' values are def2-TZVPD single points by PySCF 2.15.1, in SMD water unless another continuum is named, on B3LYP-D4's structures, which a learned potential proposed, and with B3LYP-D4's vibrations. Any CCSD(T) is Psi4 1.11's DLPNO, with MP2's correction to the basis limit and ωB97M-V's solvation. The separate reactants are the cluster alone, and the etchant with its waters, each at 1 mol/L but for water, which is pure. Every method's barrier is along the path whose top is the lowest found by ωB97M-V, though it may start from a minimum beside that path, and every method's highest free energy is on that same path, which needn't be the lowest by the other methods. These calculations missed their check against measurements. ωB97M-V's barriers are 13 kJ/mol (17%) off on average for molecules in water, and order 49 of 53 clearly different pairs rightly, but its differences are about as far off as the measured ones are large. Against films' etch rates it's 27 kJ/mol (30%) off for Si, Ge and their compounds, and 44 (54%) too low for metals' oxides. It orders only 24 of 35 clear pairs of films rightly, and wrongly makes nitride faster than silica in dilute HF, and Ge slower than Si in H₂O₂."], "members": [{"member": "Si(NH₂)₃–NH₂", "ωB97M-V": 2.7, "PBE0-D3(BJ)": -4.7, "r²SCAN-D4": -5.8, "LC-ωPBE-D3(BJ)": -2.1, "CCSD(T)": 8.0, "ωB97M-V in C-PCM": 14.3}, {"member": "Si(NHSiH₃)(NH₂)₂–NH₂", "ωB97M-V": 7.3, "PBE0-D3(BJ)": 0.1, "r²SCAN-D4": -0.4, "LC-ωPBE-D3(BJ)": 0.6, "ωB97M-V in C-PCM": 20.0}], "agreement": {"margin": 4.0, "all methods": {"on_each_member's_sign": {"agree": 0, "disagree": 1, "too_close_to_tell": 1}, "on_each_pair's_order": {"agree": 0, "disagree": 0, "too_close_to_tell": 1}}, "PBE0-D3(BJ) against ωB97M-V": {"on_each_member's_sign": {"agree": 0, "disagree": 0, "too_close_to_tell": 2}, "on_each_pair's_order": {"agree": 1, "disagree": 0}, "mean_difference": -7.3, "mean_absolute_difference_as_percent_of_the_mean_size": 146.0, "mean_absolute_difference_in_changes_between_members_as_percent_of_their_mean_size": 4.3}, "r²SCAN-D4 against ωB97M-V": {"on_each_member's_sign": {"agree": 0, "disagree": 0, "too_close_to_tell": 2}, "on_each_pair's_order": {"agree": 1, "disagree": 0}, "mean_difference": -8.1, "mean_absolute_difference_as_percent_of_the_mean_size": 162.0, "mean_absolute_difference_in_changes_between_members_as_percent_of_their_mean_size": 17.4}, "LC-ωPBE-D3(BJ) against ωB97M-V": {"on_each_member's_sign": {"agree": 0, "disagree": 0, "too_close_to_tell": 2}, "on_each_pair's_order": {"agree": 0, "disagree": 0, "too_close_to_tell": 1}, "mean_difference": -5.75, "mean_absolute_difference_as_percent_of_the_mean_size": 115.0, "mean_absolute_difference_in_changes_between_members_as_percent_of_their_mean_size": 41.3}, "ωB97M-V in C-PCM against ωB97M-V": {"on_each_member's_sign": {"agree": 1, "disagree": 0, "too_close_to_tell": 1}, "on_each_pair's_order": {"agree": 1, "disagree": 0}, "mean_difference": 12.2, "mean_absolute_difference_as_percent_of_the_mean_size": 243.0, "mean_absolute_difference_in_changes_between_members_as_percent_of_their_mean_size": 23.9}}}, {"quantity": "the free energy of the whole reaction with the neutral reagent, between separate molecules with no explicit water at 25 °C, in kJ/mol", "methods_and_checks": ["Each cluster is a free molecule, whose name gives the bond that breaks after a dash, or as atoms 1 and 2 of its SMILES, and one step's rate isn't a film's etch rate. The functionals' values are def2-TZVPD single points by PySCF 2.15.1, in SMD water unless another continuum is named, on B3LYP-D4's structures, which a learned potential proposed, and with B3LYP-D4's vibrations. Any CCSD(T) is Psi4 1.11's DLPNO, with MP2's correction to the basis limit and ωB97M-V's solvation. The separate reactants are the cluster alone, and the etchant with its waters, each at 1 mol/L but for water, which is pure.", "Against eight measured equilibria, ωB97M-V's net reactions are 28 kJ/mol (109%) too favourable for the four in which HF replaces a borate's OH, and 6 (47%) off on average for the rest."], "members": [{"member": "Si(NH₂)₃–NH₂", "note": "The form of N[Si](N)(N)OP(=O)(O)O that is used has NH₃(Si) and O(P) in place of the named form's NH₂(Si) and OH(P), since none was found that is clearly lower by ωB97M-V.", "ωB97M-V": -85.9, "PBE0-D3(BJ)": -88.6, "r²SCAN-D4": -91.3, "LC-ωPBE-D3(BJ)": -91.4, "CCSD(T)": -85.3, "ωB97M-V in C-PCM": -76.3}, {"member": "Si(NHSiH₃)(NH₂)₂–NH₂", "note": "The form of N[Si](N)(N[SiH3])OP(=O)(O)O that is used has NH₃(Si) and O(P) in place of the named form's NH₂(Si) and OH(P), since none was found that is clearly lower by ωB97M-V.", "ωB97M-V": -78.1, "PBE0-D3(BJ)": -80.9, "r²SCAN-D4": -83.0, "LC-ωPBE-D3(BJ)": -83.8, "CCSD(T)": -78.3, "ωB97M-V in C-PCM": -70.6}, {"member": "Si(NHSiH₃)₂(NH₂)–NH₂", "note": "The form of N[Si](N[SiH3])(N[SiH3])OP(=O)(O)O that is used has NH₃(Si) and O(P) in place of the named form's NH₂(Si) and OH(P), since none was found that is clearly lower by ωB97M-V.", "ωB97M-V": -69.9, "PBE0-D3(BJ)": -73.0, "r²SCAN-D4": -75.0, "LC-ωPBE-D3(BJ)": -75.9, "CCSD(T)": -70.6, "ωB97M-V in C-PCM": -63.2}, {"member": "Si(NHSiH₃)₃–NH₂", "ωB97M-V": -46.8, "PBE0-D3(BJ)": -50.1, "r²SCAN-D4": -50.5, "LC-ωPBE-D3(BJ)": -50.6, "CCSD(T)": -49.1, "ωB97M-V in C-PCM": -48.3}], "agreement": {"margin": 4.0, "all methods": {"on_each_member's_sign": {"agree": 4, "disagree": 0}, "on_each_pair's_order": {"agree": 6, "disagree": 0}}, "PBE0-D3(BJ) against ωB97M-V": {"on_each_member's_sign": {"agree": 4, "disagree": 0}, "on_each_pair's_order": {"agree": 6, "disagree": 0}, "mean_difference": -2.97, "mean_absolute_difference_as_percent_of_the_mean_size": 4.2, "mean_absolute_difference_in_changes_between_members_as_percent_of_their_mean_size": 1.7}, "r²SCAN-D4 against ωB97M-V": {"on_each_member's_sign": {"agree": 4, "disagree": 0}, "on_each_pair's_order": {"agree": 6, "disagree": 0}, "mean_difference": -4.77, "mean_absolute_difference_as_percent_of_the_mean_size": 6.8, "mean_absolute_difference_in_changes_between_members_as_percent_of_their_mean_size": 4.2}, "LC-ωPBE-D3(BJ) against ωB97M-V": {"on_each_member's_sign": {"agree": 4, "disagree": 0}, "on_each_pair's_order": {"agree": 6, "disagree": 0}, "mean_difference": -5.25, "mean_absolute_difference_as_percent_of_the_mean_size": 7.5, "mean_absolute_difference_in_changes_between_members_as_percent_of_their_mean_size": 5.4}, "CCSD(T) against ωB97M-V": {"on_each_member's_sign": {"agree": 4, "disagree": 0}, "on_each_pair's_order": {"agree": 6, "disagree": 0}, "mean_difference": -0.65, "mean_absolute_difference_as_percent_of_the_mean_size": 1.4, "mean_absolute_difference_in_changes_between_members_as_percent_of_their_mean_size": 7.3}, "ωB97M-V in C-PCM against ωB97M-V": {"on_each_member's_sign": {"agree": 4, "disagree": 0}, "on_each_pair's_order": {"agree": 6, "disagree": 0}, "mean_difference": 5.58, "mean_absolute_difference_as_percent_of_the_mean_size": 9.0, "mean_absolute_difference_in_changes_between_members_as_percent_of_their_mean_size": 27.2}}}]}